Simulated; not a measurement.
{"material": "Sb(0001) on LaOBr(001) (matlockite structure)", "family": "metal films on oxides and halides", "design": {"metal": "Sb(0001)", "substrate": "LaOBr(001)"}, "interface": "Sb(0001) on LaOBr(001) (matlockite structure)", "metal_structure": "α-arsenic", "model": "A clean film on a clean face, at 0 K. It is strained to a common cell with at least six of its atoms to a layer, and never to a smaller one or a multiple of that, even where the two lattices match, so it usually meets the face at many different sites. The work of adhesion is the work to part them, or twice the metal's surface energy if that is less. The contact angle follows from it by the Young–Dupré equation.", "method": "r²SCAN+rVV10 with PAW, in the DFT code. The learned potential PET-MAD searched for the face's reconstruction and the film's placing, and DFT relaxed the lowest that it found, with the ceramic's lower half held and the film's outer layers rigid. There is no dipole correction. Each material's crystal, the ceramic's surface energy and the metal's were calculated once beforehand, and aren't among this design's timed runs. The crystals are from the DFT code, and a surface energy whose method isn't given above is from the DFT code.", "check_against_measurements": {"summary": "The work of adhesion was compared with published wetting, mostly read at second hand (Harding 1970, Ogino 1973, Li 1992, Gladkikh 2015, and others). Nearly all is of liquid drops, whose works were divided by 0.78, the median ratio of the liquids' measured tensions to the calculated surface energies. On 46 pairs, changes were 0.73 J/m² off, against 0.84 for predicting none, but changes of substrate alone were no better than predicting none, and Fe, Co and Ni on silica came out about 1 J/m² too low. So the least change is supported only for a change of metal. A single contact angle, fitted to all pairs, does better, at 0.60. Pairs that reacted in the laboratory were left out, though some are allowed here, such as Ti on MgO. The angle was not scored, and the height and the barrier are unchecked. Three pairs that were found later, on Y₂O₃ and BaTiO₃, were missed by 0.4 to 0.6 J/m², and leave those figures nearly as they are. Only 16 of the listed crystals were compared, so the rest are unchecked, as are films of Sb, Bi and compounds.", "properties": {"work of adhesion": {"bar": "missed, with an error in a change of 0.73 J/m² where at most 0.45 was allowed, and 73% of signs right where 80% were needed", "least_change_taken_as_resolved": "0.8 J/m²"}}, "failed": {"a work of adhesion's change between two substrates": "an error in a change of 0.68 J/m², against a bar of 0.45 and 0.60 for predicting no change"}}, "known_limit": "The work to part is the strained film's, while the metal's surface energy is the unstrained one. The contact angle, the cap on the work of adhesion and any interface energy therefore mix the two, and may be biased where the strain changes the film's area by over 5%, as it does in this cell. The size of that bias wasn't calculated.", "warnings": ["To fit the cell, the film is strained by over 7% in one direction, far more than a thick film would hold. The work to part is that strained film's, while the metal's surface energy, which sets the contact angle and caps the work of adhesion, is the unstrained one."], "work_of_adhesion_J_per_m2": 0.2, "work_to_part_J_per_m2": 0.2, "work_to_part_before_sides_relax_J_per_m2": 0.21, "work_to_part_by_PET_MAD_J_per_m2": 0.06, "given_back_as_sides_relax_J_per_m2": {"film": 0.0, "ceramic": 0.0}, "contact_angle_degrees": null, "metal_surface_energy_J_per_m2": 0.3, "ceramic_surface_energy_mean_of_both_faces_J_per_m2": 0.23, "first_layer_above_highest_ceramic_atom_angstrom": 3.51, "first_layer_to_nearest_ceramic_atom": {"Sb–Br": {"least_angstrom": 3.71, "mean_angstrom": 3.91, "film_atoms": 9, "film_atoms_near_the_least": 8, "near_means_within_angstrom": 0.35}, "Sb–La": {"least_angstrom": 5.12, "mean_angstrom": 5.42, "film_atoms": 9, "film_atoms_near_the_least": 4, "near_means_within_angstrom": 0.35}, "Sb–O": {"least_angstrom": 6.34, "mean_angstrom": 6.43, "film_atoms": 9, "film_atoms_near_the_least": 8, "near_means_within_angstrom": 0.35}}, "in_the_top_angstrom_of_a_cell_of_the_bare_face": "1 Br", "area_angstrom2": 137.3, "film_principal_strains": [0.0423, -0.0974], "angle_as_laid_between_film_shortest_in_plane_bond_and_face_shortest_repeat_degrees": 18.4, "k_mesh": [3, 2, 1], "electron_barrier_with_HSE06_edges_eV": 1.64, "ceramic_HSE06_gap_on_its_mesh_eV": 5.19, "barrier_range_over_the_middle_atoms_eV": 0.03, "barrier_definition": "The bulk's HSE06 conduction edge, lined up on the electrostatic potential at the slab's middle atoms, less the slab's r²SCAN+rVV10 Fermi level. The range is the span of those atoms' line-ups. That span is between single sites of a thin, relaxed slab, and isn't the mean's error. In 173 test designs the innermost atoms alone moved the mean by at most about 0.25 eV.", "crystals": ["LaOBr is indexed in P4/nmm, with a = 4.143 Å, c = 7.410 Å, as DFT relaxed it. It started from the Crystallography Open Database's entry 1530049, which PET-MAD relaxed first.", "Sb is indexed in R-3m, with a = 4.328 Å, c = 11.344 Å, as DFT relaxed it. It started from the Crystallography Open Database's entry 9009655, which PET-MAD relaxed first."], "structure_relaxed_by_PET_MAD": {"cell_angstrom": [[-8.287, 8.287, 0.0], [-4.143, -12.43, 0.0], [0.0, 0.0, 37.345]], "elements": ["Br", "Br", "Br", "Br", "Br", "Br", "Br", "Br", "La", "La", "La", "La", "La", "La", "La", "La", "O", "O", "O", "O", "O", "O", "O", "O", "O", "O", "O", "O", "O", "O", "O", "O", "La", "La", "La", "La", "La", "La", "La", "La", "Br", "Br", "Br", "Br", "Br", "Br", "Br", "Br", "Br", "Br", "Br", "Br", "Br", "Br", "Br", "Br", "La", "La", "La", "La", "La", "La", "La", "La", "O", "O", "O", "O", "O", "O", "O", "O", "O", "O", "O", "O", "O", "O", "O", "O", "La", "La", "La", "La", "La", "La", "La", "La", "Br", "Br", "Br", "Br", "Br", "Br", "Br", "Br", "Sb", "Sb", "Sb", "Sb", "Sb", "Sb", "Sb", "Sb", "Sb", "Sb", "Sb", "Sb", "Sb", "Sb", "Sb", "Sb", "Sb", "Sb", "Sb", "Sb", "Sb", "Sb", "Sb", "Sb", "Sb", "Sb", "Sb", "Sb", "Sb", "Sb", "Sb", "Sb", "Sb", "Sb", "Sb", "Sb", "Sb", "Sb", "Sb", "Sb", "Sb", "Sb", "Sb", "Sb", "Sb", "Sb", "Sb", "Sb", "Sb", "Sb", "Sb", "Sb", "Sb", "Sb"], "positions_angstrom": [[-6.217, -4.145, 5.5], [-6.217, -0.002, 5.5], [-6.217, 4.141, 5.5], [-10.36, -0.002, 5.5], [-2.073, -4.145, 5.5], [-2.073, -0.002, 5.5], [-6.217, -8.289, 5.5], [-10.36, -4.145, 5.5], [-8.289, -2.074, 7.087], [-8.289, 2.07, 7.087], [-8.289, 6.213, 7.087], [-4.145, -6.217, 7.087], [-4.145, -2.074, 7.087], [-4.145, 2.07, 7.087], [-8.289, -6.217, 7.087], [-4.145, -10.36, 7.087], [-8.289, -4.145, 8.278], [-8.289, -0.002, 8.278], [-8.289, 4.142, 8.278], [-4.146, -8.289, 8.278], [-4.146, -4.145, 8.278], [-4.146, -0.002, 8.278], [-4.146, 4.142, 8.278], [-0.002, -0.002, 8.278], [-6.217, -2.073, 8.278], [-6.217, 2.07, 8.278], [-6.217, 6.214, 8.278], [-2.074, -6.217, 8.278], [-2.074, -2.073, 8.278], [-2.074, 2.07, 8.278], [-6.217, -6.217, 8.278], [-10.361, -2.073, 8.278], [-6.217, -4.145, 9.472], [-6.217, -0.002, 9.472], [-6.217, 4.142, 9.472], [-10.36, -0.002, 9.472], [-2.074, -4.145, 9.472], [-2.074, -0.002, 9.472], [-6.217, -8.289, 9.472], [-10.36, -4.145, 9.472], [-8.287, -2.072, 10.97], [-8.287, 2.072, 10.97], [-8.287, 6.215, 10.97], [-4.143, -6.215, 10.97], [-4.143, -2.072, 10.97], [-4.143, 2.072, 10.97], [-8.287, -6.215, 10.97], [-4.143, -10.359, 10.97], [-6.216, -4.146, 13.087], [-6.214, 0.0, 13.085], [-6.212, 4.145, 13.088], [-10.358, -0.001, 13.087], [-2.07, -4.144, 13.085], [-2.068, 0.002, 13.088], [-6.214, -8.286, 13.089], [-10.357, -4.144, 13.089], [-8.284, -2.072, 14.584], [-8.283, 2.072, 14.585], [-8.284, 6.216, 14.584], [-4.141, -6.215, 14.584], [-4.141, -2.071, 14.579], [-4.14, 2.072, 14.584], [-8.285, -6.215, 14.587], [-4.141, -10.358, 14.587], [-8.281, -4.144, 15.806], [-8.28, -0.001, 15.798], [-8.28, 4.147, 15.798], [-4.138, -8.285, 15.804], [-4.138, -4.14, 15.797], [-4.135, 0.0, 15.798], [-4.136, 4.144, 15.806], [0.007, 0.003, 15.807], [-6.208, -2.074, 15.797], [-6.205, 2.071, 15.798], [-6.21, 6.216, 15.805], [-2.067, -6.215, 15.797], [-2.067, -2.071, 15.796], [-2.064, 2.072, 15.806], [-6.211, -6.216, 15.805], [-10.352, -2.073, 15.803], [-6.208, -4.14, 16.985], [-6.208, -0.002, 16.982], [-6.212, 4.144, 16.984], [-10.353, 0.003, 16.982], [-2.07, -4.139, 16.98], [-2.069, -0.0, 16.986], [-6.21, -8.284, 16.988], [-10.352, -4.141, 16.988], [-8.265, -2.074, 18.629], [-8.281, 2.069, 18.596], [-8.306, 6.215, 18.63], [-4.144, -6.196, 18.628], [-4.137, -2.069, 18.634], [-4.136, 2.051, 18.634], [-8.299, -6.228, 18.645], [-4.124, -10.341, 18.642], [-8.381, -8.916, 22.411], [-5.635, -0.629, 22.383], [-5.621, -11.704, 22.38], [-6.995, -4.784, 22.389], [-2.835, -3.427, 22.376], [-11.122, -6.174, 22.413], [-4.227, -7.569, 22.403], [-8.374, 2.119, 22.432], [-9.767, -2.019, 22.41], [-6.018, -9.351, 23.964], [-3.266, -1.057, 23.929], [-11.557, -3.806, 23.968], [-4.631, -5.191, 23.952], [-8.784, 4.488, 23.989], [-8.764, -6.556, 23.991], [-10.168, 0.33, 23.999], [-6.005, 1.716, 23.988], [-7.394, -2.42, 23.962], [-6.244, 4.249, 26.553], [-7.625, 0.105, 26.553], [-3.481, 1.487, 26.553], [-9.006, -4.038, 26.553], [-4.862, -2.657, 26.553], [-0.719, -1.276, 26.553], [-6.244, -6.8, 26.553], [-2.1, -5.419, 26.553], [-3.481, -9.563, 26.553], [-8.085, -8.642, 28.064], [-5.323, -0.355, 28.064], [-5.323, -11.404, 28.064], [-6.704, -4.498, 28.064], [-2.56, -3.117, 28.064], [-10.847, -5.88, 28.064], [-3.942, -7.261, 28.064], [-8.085, 2.407, 28.064], [-9.466, -1.736, 28.064], [-5.783, -9.102, 30.335], [-3.021, -0.815, 30.335], [-11.308, -3.578, 30.335], [-4.402, -4.959, 30.335], [-8.545, 4.709, 30.335], [-8.545, -6.34, 30.335], [-9.926, 0.566, 30.335], [-5.783, 1.947, 30.335], [-7.164, -2.196, 30.335], [-6.244, 4.249, 31.845], [-7.625, 0.105, 31.845], [-3.481, 1.487, 31.845], [-9.006, -4.038, 31.845], [-4.862, -2.657, 31.845], [-0.719, -1.276, 31.845], [-6.244, -6.8, 31.845], [-2.1, -5.419, 31.845], [-3.481, -9.563, 31.845]]}, "structure_relaxed_by_DFT": {"cell_angstrom": [[-8.287, 8.287, 0.0], [-4.143, -12.43, 0.0], [0.0, 0.0, 37.345]], "elements": ["Br", "Br", "Br", "Br", "Br", "Br", "Br", "Br", "La", "La", "La", "La", "La", "La", "La", "La", "O", "O", "O", "O", "O", "O", "O", "O", "O", "O", "O", "O", "O", "O", "O", "O", "La", "La", "La", "La", "La", "La", "La", "La", "Br", "Br", "Br", "Br", "Br", "Br", "Br", "Br", "Br", "Br", "Br", "Br", "Br", "Br", "Br", "Br", "La", "La", "La", "La", "La", "La", "La", "La", "O", "O", "O", "O", "O", "O", "O", "O", "O", "O", "O", "O", "O", "O", "O", "O", "La", "La", "La", "La", "La", "La", "La", "La", "Br", "Br", "Br", "Br", "Br", "Br", "Br", "Br", "Sb", "Sb", "Sb", "Sb", "Sb", "Sb", "Sb", "Sb", "Sb", "Sb", "Sb", "Sb", "Sb", "Sb", "Sb", "Sb", "Sb", "Sb", "Sb", "Sb", "Sb", "Sb", "Sb", "Sb", "Sb", "Sb", "Sb", "Sb", "Sb", "Sb", "Sb", "Sb", "Sb", "Sb", "Sb", "Sb", "Sb", "Sb", "Sb", "Sb", "Sb", "Sb", "Sb", "Sb", "Sb", "Sb", "Sb", "Sb", "Sb", "Sb", "Sb", "Sb", "Sb", "Sb"], "positions_angstrom": [[-6.217, -4.145, 5.5], [-6.217, -0.002, 5.5], [-6.217, 4.141, 5.5], [-10.36, -0.002, 5.5], [-2.073, -4.145, 5.5], [-2.073, -0.002, 5.5], [-6.217, -8.289, 5.5], [-10.36, -4.145, 5.5], [-8.289, -2.074, 7.087], [-8.289, 2.07, 7.087], [-8.289, 6.213, 7.087], [-4.145, -6.217, 7.087], [-4.145, -2.074, 7.087], [-4.145, 2.07, 7.087], [-8.289, -6.217, 7.087], [-4.145, -10.36, 7.087], [-8.289, -4.145, 8.278], [-8.289, -0.002, 8.278], [-8.289, 4.142, 8.278], [-4.146, -8.289, 8.278], [-4.146, -4.145, 8.278], [-4.146, -0.002, 8.278], [-4.146, 4.142, 8.278], [-0.002, -0.002, 8.278], [-6.217, -2.073, 8.278], [-6.217, 2.07, 8.278], [-6.217, 6.214, 8.278], [-2.074, -6.217, 8.278], [-2.074, -2.073, 8.278], [-2.074, 2.07, 8.278], [-6.217, -6.217, 8.278], [-10.361, -2.073, 8.278], [-6.217, -4.145, 9.472], [-6.217, -0.002, 9.472], [-6.217, 4.142, 9.472], [-10.36, -0.002, 9.472], [-2.074, -4.145, 9.472], [-2.074, -0.002, 9.472], [-6.217, -8.289, 9.472], [-10.36, -4.145, 9.472], [-8.287, -2.072, 10.97], [-8.287, 2.072, 10.97], [-8.287, 6.215, 10.97], [-4.143, -6.215, 10.97], [-4.143, -2.072, 10.97], [-4.143, 2.072, 10.97], [-8.287, -6.215, 10.97], [-4.143, -10.359, 10.97], [-6.219, -4.148, 13.02], [-6.216, -0.0, 13.017], [-6.213, 4.146, 13.021], [-10.361, -0.003, 13.022], [-2.072, -4.144, 13.018], [-2.068, 0.004, 13.019], [-6.215, -8.287, 13.024], [-10.359, -4.143, 13.024], [-8.287, -2.074, 14.516], [-8.287, 2.071, 14.516], [-8.287, 6.217, 14.516], [-4.146, -6.215, 14.517], [-4.144, -2.072, 14.506], [-4.141, 2.071, 14.515], [-8.287, -6.215, 14.522], [-4.144, -10.359, 14.522], [-8.289, -4.146, 15.72], [-8.287, -0.005, 15.705], [-8.287, 4.147, 15.703], [-4.145, -8.286, 15.718], [-4.147, -4.141, 15.704], [-4.141, -0.002, 15.703], [-4.142, 4.141, 15.716], [0.002, 0.003, 15.719], [-6.214, -2.075, 15.704], [-6.21, 2.071, 15.703], [-6.217, 6.216, 15.716], [-2.076, -6.216, 15.705], [-2.075, -2.069, 15.702], [-2.069, 2.074, 15.719], [-6.218, -6.217, 15.72], [-10.357, -2.074, 15.718], [-6.213, -4.14, 16.907], [-6.21, -0.005, 16.897], [-6.216, 4.141, 16.898], [-10.356, 0.001, 16.9], [-2.077, -4.138, 16.895], [-2.075, -0.003, 16.906], [-6.216, -8.288, 16.909], [-10.359, -4.144, 16.909], [-8.25, -2.074, 18.482], [-8.28, 2.07, 18.423], [-8.33, 6.212, 18.472], [-4.139, -6.172, 18.476], [-4.146, -2.067, 18.477], [-4.141, 2.033, 18.478], [-8.316, -6.245, 18.5], [-4.119, -10.334, 18.505], [-8.421, -8.915, 22.046], [-5.685, -0.634, 21.956], [-5.659, -11.75, 21.949], [-7.005, -4.804, 21.989], [-2.83, -3.487, 21.974], [-11.12, -6.21, 22.062], [-4.248, -7.613, 22.038], [-8.406, 2.099, 22.128], [-9.813, -2.039, 22.034], [-6.069, -9.422, 23.548], [-3.327, -1.118, 23.469], [-11.623, -3.852, 23.558], [-4.671, -5.236, 23.545], [-8.827, 4.465, 23.635], [-8.782, -6.58, 23.623], [-10.221, 0.274, 23.644], [-6.032, 1.662, 23.613], [-7.439, -2.461, 23.538], [-6.231, 4.265, 26.09], [-7.612, 0.122, 26.09], [-3.469, 1.503, 26.09], [-8.994, -4.022, 26.09], [-4.85, -2.64, 26.09], [-0.707, -1.259, 26.09], [-6.231, -6.784, 26.09], [-2.088, -5.403, 26.09], [-3.469, -9.546, 26.09], [-8.073, -8.625, 27.6], [-5.311, -0.339, 27.6], [-5.311, -11.388, 27.6], [-6.692, -4.482, 27.6], [-2.548, -3.101, 27.6], [-10.835, -5.863, 27.6], [-3.93, -7.244, 27.6], [-8.073, 2.424, 27.6], [-9.454, -1.72, 27.6], [-5.771, -9.086, 29.871], [-3.009, -0.799, 29.871], [-11.296, -3.561, 29.871], [-4.39, -4.942, 29.871], [-8.533, 4.726, 29.871], [-8.533, -6.324, 29.871], [-9.914, 0.582, 29.871], [-5.771, 1.963, 29.871], [-7.152, -2.18, 29.871], [-6.231, 4.265, 31.382], [-7.612, 0.122, 31.382], [-3.469, 1.503, 31.382], [-8.994, -4.022, 31.382], [-4.85, -2.64, 31.382], [-0.707, -1.259, 31.382], [-6.231, -6.784, 31.382], [-2.088, -5.403, 31.382], [-3.469, -9.546, 31.382]]}, "notes_on_the_results": {"why_null": "Values of contact_angle_degrees that aren't known to be sound are left out."}, "run_times": ["search of a film's placings with PET-MAD (150 atoms): 73 s on 16 vCPUs (AMD EPYC).", "r²SCAN+rVV10 relaxation of a slab, 5 runs (54 to 150 atoms): 46 to 330 s each on 16 vCPUs (AMD EPYC, Intel Xeon).", "r²SCAN+rVV10 relaxation of a joined cell (150 atoms): 1,333 s on 32 vCPUs (Intel Xeon).", "r²SCAN+rVV10 relaxation of a bare slab, 2 runs (96 atoms): 124 to 209 s each on 16 vCPUs (AMD EPYC).", "r²SCAN+rVV10 relaxation of a bare film in the DFT code, 2 runs (54 atoms): 62 to 150 s each on 16 vCPUs (AMD EPYC).", "r²SCAN+rVV10 single point of a crystal (6 atoms): 7 s on 16 vCPUs (AMD EPYC).", "HSE06 single point of a crystal (6 atoms): 12 s on 16 vCPUs (AMD EPYC).", "r²SCAN+rVV10 single point of a joined cell (150 atoms): 202 s on 32 vCPUs (Intel Xeon)."]}